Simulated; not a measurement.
{"formula": "Cs2TlSbBr6", "space_group": "P2_1/c", "property": "effective masses", "method": {"name": "r²SCAN+rVV10 without spin–orbit coupling or phonons, as the bare bands' conductivity masses, averaged over each edge's carriers at 300 K", "program": "The DFT code and BoltzTraP2 26.3.1", "known_error": "Without spin–orbit coupling, masses in compounds of Tl, Pb, Bi, Po or At can be far off, and in our tests on two lead chalcogenides were about four times the measured ones or more."}, "notes": ["A carrier's mass is the harmonic mean over directions.", "The distance to the next band is the least at one k-point, among the states within 0.1 eV of the edge.", "Spin–orbit coupling on its heavy atoms can change the masses markedly.", "The remaining notes are on the crystal's structure and ground state.", "Without spin–orbit coupling, the gap in r²SCAN+rVV10 of a halide of Tl or Pb is typically about 10% too narrow.", "With spin–orbit coupling a gap in r²SCAN+rVV10 is usually too narrow, so it needn't be nearer the real one than the gap without."], "values": {"electron_mass_mₑ": 0.48, "electron_masses_by_direction_mₑ": {"at 11° from a": 0.44, "at 11° from the normal to the ab plane": 0.48, "along b": 0.54}, "electron_density_of_states_mass_mₑ": 0.57, "effective_density_of_conduction_states_at_300_K_per_cm3": 1.1e+19, "conduction_bottom_at": "Γ", "distance_to_the_next_conduction_band_eV": 0.01, "hole_mass_mₑ": 0.23, "hole_masses_by_direction_mₑ": {"at 2° from the normal to the ab plane": 0.2, "along b": 0.25, "at 2° from a": 0.27}, "hole_density_of_states_mass_mₑ": 0.22, "effective_density_of_valence_states_at_300_K_per_cm3": 2.6e+18, "valence_top_at": "Γ", "distance_to_the_next_valence_band_eV": 0.65}, "structure": {"cell": {"a": 7.82, "b": 8.517, "c": 14.138, "beta": 123.98}, "sites": [["Cs", "4e", 0.2823, 0.0735, 0.7528], ["Tl", "2a", 0, 0, 0], ["Sb", "2d", 0.5, 0, 0.5], ["Br", "4e", 0.2008, 0.0056, 0.2646], ["Br", "4e", 0.234, 0.6765, 0.0328], ["Br", "4e", 0.3557, 0.2167, 0.0319]], "relaxed_in": "r²SCAN+rVV10", "starting_structure": "a calculated one from the Alexandria database"}, "ground_state": {"method": "r²SCAN+rVV10", "program": "dft", "energy_above_hull_meV_per_atom": 25, "magnetic_order": "none"}, "run_times": {"this_property": ["r²SCAN+rVV10 single point with band energies, 6 runs (20 atoms, 12 k-points): from 10 s (bands at 25 k-points) to 1.7 min (bands at 320 k-points) on 16 vCPUs, summing to 5.7 min.", "BoltzTraP2, band interpolation and Boltzmann transport (20 atoms, 5 bands, 686 irreducible k-points): 10 s on 4 vCPUs (Intel Xeon).", "Together these used 92 vCPU-minutes."]}}